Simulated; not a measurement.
{"material": "amorphous Ga₂Ge₂O₇ on 4H-SiC", "family": "amorphous insulators on GaN and silicon carbide", "design": {"channel": "4H-SiC", "host": "Ge", "guest": "Ga", "share": 0.5, "nitrogen": 0}, "what": "one cell of amorphous Ga₂Ge₂O₇", "formula": "Ga22Ge22O77", "method": "Quenched from the melt with the learned potential PET-MAD, which also gave the vibrations, and relaxed with its cell in r²SCAN (our DFT code). The gap with vibrations is from one snapshot, so its difference from the gap at rest is noisy. A gap is at Γ. It passes over one filled level for every 20 anions, and up to as many empty ones that are spread over fewer than ten atoms. The optical permittivity is from r²SCAN in VASP.", "check_against_measurements": {"summary": "Barriers for holes were compared with 18 photoemission values from three groups, mostly of simple oxides on GaN. A change of insulator within one group's values was 0.63 eV off, against 1.03 eV for predicting no change, but among the metal oxides alone it was hardly better than predicting no change. Barriers for electrons failed the same check (1.6 eV off, no better than no change), and oxynitrides, the interface's own dipole and the other properties are unchecked.", "properties": {"barrier for holes": {"bar": "missed, with an error in a change of 0.63 eV, where 0.5 was allowed and predicting no change gives 1.03", "least_change_taken_as_resolved": "0.65 eV"}}, "failed": {"barrier for electrons": "an error in a change of 1.63 eV, against a bar of 0.50 and 1.60 for predicting no change"}}, "known_limit": "Against 12 measured cases on GaN and SiC, ten of this method's conduction edges were within about 0.8 eV, as often high as low. MgO's was about 3 eV too low, and that of an oxide of Al and Ti 1.5 eV too high. So a change in the barrier for electrons between insulators was no better than predicting none.", "caveats": ["By our own rule, a cell is partly crystallised if its cations' strongest Bragg peak is over half a perfect crystal's. Glassy ones have 0.15 to 0.4 of it, and some lie between.", "The hybrid's gaps of these glasses can miss those of real films by about 2 eV either way. Silica's is 9.9 eV against a measured 8.9 (Afanas'ev and Stesmans, 2000), and MgO's barriers on GaN are 2.3 eV for holes and 0.1 for electrons, against a measured 1.2 and 2.8 (Supardan and colleagues, 2019)."], "quench_ps": 15.3, "partly_crystallised": false, "density_g_cm3": 4.071, "optical_permittivity_zz": 2.868, "gap_ev": {"r2scan": 2.877, "hse06": 4.042, "dielectric_dependent_pbe0": 5.804, "dielectric_dependent_pbe0_with_vibrations": 5.387}, "cations": {"Ga": {"anions_around": 4.455, "median_bond_angstrom": 1.884}, "Ge": {"anions_around": 4.364, "median_bond_angstrom": 1.778}}, "largest_force_left_ev_angstrom": 0.045, "structure_from_learned_potential": {"lattice_angstrom": [[12.166, 0.0, 0.0], [0.0, 12.166, 0.0], [0.0, 0.0, 12.166]], "sites_fractional": [["O", 0.1633, 0.3909, 0.3732], ["O", 0.6854, 0.4452, 0.912], ["O", 0.9591, 0.4353, 0.2484], ["O", 0.0677, 0.0844, 0.4565], ["O", 0.0073, 0.6593, 0.9047], ["O", 0.5524, 0.632, 0.8385], ["O", 0.1751, 0.9194, 0.6271], ["Ge", 0.9626, 0.8957, 0.1797], ["O", 0.146, 0.6848, 0.7193], ["O", 0.3517, 0.7877, 0.6556], ["O", 0.8681, 0.6561, 0.2854], ["O", 0.4845, 0.4244, 0.7813], ["O", 0.7698, 0.4474, 0.4988], ["O", 0.5707, 0.3056, 0.328], ["Ga", 0.0525, 0.8154, 0.9494], ["O", 0.4292, 0.8844, 0.8418], ["Ge", 0.6432, 0.4943, 0.5523], ["Ga", 0.0285, 0.3421, 0.3525], ["O", 0.593, 0.8106, 0.014], ["Ge", 0.3284, 0.8965, 0.561], ["O", 0.5675, 0.5519, 0.4329], ["Ge", 0.6621, 0.6922, 0.0631], ["Ge", 0.2567, 0.3721, 0.4765], ["Ga", 0.0877, 0.9383, 0.7582], ["Ge", 0.9247, 0.1386, 0.1979], ["O", 0.7616, 0.2032, 0.4895], ["Ga", 0.5248, 0.1769, 0.0472], ["O", 0.8211, 0.8641, 0.1895], ["O", 0.5782, 0.5751, 0.0468], ["Ga", 0.3306, 0.4535, 0.8399], ["Ga", 0.4127, 0.5801, 0.4416], ["Ga", 0.9463, 0.1784, 0.7286], ["O", 0.1829, 0.9175, 0.8795], ["O", 0.3753, 0.4354, 0.4188], ["Ge", 0.143, 0.6267, 0.853], ["O", 0.5396, 0.3812, 0.5567], ["Ga", 0.3955, 0.2067, 0.8369], ["O", 0.0388, 0.8121, 0.0967], ["O", 0.9699, 0.0286, 0.1199], ["O", 0.5221, 0.23, 0.9073], ["Ge", 0.8308, 0.3192, 0.5325], ["O", 0.6622, 0.9786, 0.5784], ["Ga", 0.5857, 0.5674, 0.2815], ["O", 0.5768, 0.0451, 0.0786], ["O", 0.6741, 0.419, 0.6932], ["Ga", 0.4987, 0.9241, 0.0998], ["O", 0.3323, 0.2457, 0.4684], ["O", 0.1888, 0.7227, 0.9608], ["O", 0.8545, 0.2361, 0.1164], ["Ge", 0.1522, 0.0557, 0.5702], ["Ga", 0.7388, 0.3455, 0.0217], ["O", 0.3549, 0.9286, 0.0452], ["Ga", 0.038, 0.3892, 0.8872], ["Ga", 0.835, 0.5245, 0.2206], ["O", 0.0106, 0.9023, 0.3167], ["O", 0.4373, 0.6595, 0.3121], ["O", 0.6141, 0.0349, 0.8271], ["O", 0.2085, 0.3922, 0.6105], ["Ge", 0.9596, 0.0054, 0.4045], ["O", 0.9615, 0.3144, 0.4789], ["O", 0.6477, 0.2077, 0.6901], ["Ga", 0.1894, 0.283, 0.7108], ["Ge", 0.2724, 0.7121, 0.0839], ["O", 0.627, 0.2927, 0.1016], ["O", 0.4353, 0.2298, 0.6891], ["O", 0.4319, 0.9853, 0.6306], ["O", 0.8653, 0.3041, 0.6765], ["Ge", 0.3194, 0.9561, 0.9104], ["Ga", 0.5394, 0.9428, 0.7334], ["O", 0.723, 0.824, 0.4006], ["O", 0.9807, 0.8749, 0.835], ["O", 0.8864, 0.953, 0.5143], ["O", 0.3182, 0.5977, 0.7944], ["O", 0.0438, 0.0687, 0.6819], ["Ge", 0.7078, 0.1395, 0.8094], ["O", 0.0551, 0.3413, 0.0258], ["O", 0.7792, 0.6254, 0.7807], ["Ga", 0.4744, 0.2997, 0.4373], ["O", 0.427, 0.2485, 0.1407], ["Ge", 0.554, 0.5033, 0.8987], ["O", 0.1576, 0.4841, 0.866], ["O", 0.0257, 0.2414, 0.2301], ["Ge", 0.7753, 0.7638, 0.282], ["O", 0.7615, 0.257, 0.8875], ["O", 0.8744, 0.0898, 0.3225], ["O", 0.3154, 0.088, 0.8617], ["Ge", 0.7605, 0.8839, 0.5283], ["O", 0.6554, 0.7043, 0.213], ["Ge", 0.9575, 0.3481, 0.1268], ["O", 0.6035, 0.8089, 0.7621], ["O", 0.4049, 0.7038, 0.02], ["Ga", 0.7854, 0.3876, 0.7902], ["O", 0.2665, 0.7884, 0.2074], ["Ge", 0.383, 0.7967, 0.2973], ["O", 0.3075, 0.5943, 0.5466], ["O", 0.6167, 0.6206, 0.6161], ["O", 0.4241, 0.4641, 0.9644], ["O", 0.2326, 0.1566, 0.6405], ["O", 0.4798, 0.4749, 0.2068], ["O", 0.3511, 0.8197, 0.437], ["O", 0.8351, 0.0889, 0.7688], ["O", 0.8487, 0.4407, 0.0765], ["Ga", 0.8643, 0.6065, 0.8995], ["Ga", 0.6506, 0.1269, 0.5483], ["Ge", 0.6891, 0.7058, 0.7072], ["Ga", 0.4981, 0.7595, 0.8972], ["O", 0.4843, 0.8774, 0.2412], ["Ga", 0.3818, 0.1316, 0.5703], ["O", 0.9047, 0.4584, 0.8558], ["O", 0.7809, 0.7805, 0.6217], ["Ge", 0.5507, 0.3256, 0.6932], ["O", 0.2721, 0.5741, 0.122], ["O", 0.0558, 0.2737, 0.7863], ["O", 0.5156, 0.1565, 0.4941], ["Ge", 0.5243, 0.3353, 0.199], ["Ga", 0.4174, 0.5519, 0.0888], ["O", 0.7963, 0.6654, 0.024], ["O", 0.6992, 0.4803, 0.2445], ["Ge", 0.2832, 0.6631, 0.6678], ["O", 0.2823, 0.3123, 0.829], ["O", 0.2842, 0.0242, 0.4942]]}, "structure_after_r2scan": {"lattice_angstrom": [[12.007, 0.087, -0.024], [0.087, 12.255, -0.252], [-0.024, -0.252, 12.103]], "sites_fractional": [["O", 0.1528, 0.4028, 0.3934], ["O", 0.6823, 0.4507, 0.9072], ["O", 0.9548, 0.4252, 0.2533], ["O", 0.0662, 0.0832, 0.4598], ["O", 0.0097, 0.6573, 0.9045], ["O", 0.5492, 0.6332, 0.8325], ["O", 0.175, 0.9161, 0.6263], ["Ge", 0.9591, 0.889, 0.1869], ["O", 0.1398, 0.6858, 0.7152], ["O", 0.3519, 0.7864, 0.6601], ["O", 0.8654, 0.649, 0.2902], ["O", 0.4782, 0.4256, 0.7759], ["O", 0.7697, 0.435, 0.4912], ["O", 0.5558, 0.2959, 0.313], ["Ga", 0.0374, 0.8041, 0.9563], ["O", 0.4377, 0.8916, 0.844], ["Ge", 0.6437, 0.4889, 0.546], ["Ga", 0.0291, 0.336, 0.3536], ["O", 0.597, 0.8117, 0.0183], ["Ge", 0.3263, 0.8949, 0.5677], ["O", 0.5629, 0.5435, 0.4289], ["Ge", 0.661, 0.6912, 0.0651], ["Ge", 0.255, 0.3743, 0.4866], ["Ga", 0.0968, 0.9451, 0.7659], ["Ge", 0.9347, 0.1344, 0.1961], ["O", 0.7566, 0.1932, 0.4864], ["Ga", 0.5149, 0.1646, 0.0307], ["O", 0.8164, 0.8568, 0.1954], ["O", 0.5749, 0.5771, 0.0451], ["Ga", 0.3232, 0.453, 0.8357], ["Ga", 0.4077, 0.5741, 0.4366], ["Ga", 0.9398, 0.1764, 0.7339], ["O", 0.2066, 0.9797, 0.8637], ["O", 0.3708, 0.4294, 0.4176], ["Ge", 0.1509, 0.6311, 0.8493], ["O", 0.5391, 0.3753, 0.5486], ["Ga", 0.4104, 0.2138, 0.8358], ["O", 0.0343, 0.7993, 0.1036], ["O", 0.9746, 0.0153, 0.1232], ["O", 0.5539, 0.2311, 0.8935], ["Ge", 0.8293, 0.308, 0.5286], ["O", 0.6549, 0.9753, 0.5847], ["Ga", 0.5782, 0.5654, 0.2773], ["O", 0.5682, 0.0427, 0.0865], ["O", 0.6719, 0.4224, 0.6888], ["Ga", 0.4985, 0.9199, 0.1095], ["O", 0.3246, 0.2438, 0.4702], ["O", 0.1915, 0.7474, 0.9474], ["O", 0.8642, 0.226, 0.1118], ["Ge", 0.1492, 0.0516, 0.5733], ["Ga", 0.731, 0.3524, 0.0163], ["O", 0.3497, 0.9134, 0.049], ["Ga", 0.0398, 0.3923, 0.8911], ["Ga", 0.832, 0.5161, 0.2251], ["O", 0.0045, 0.8978, 0.3252], ["O", 0.4335, 0.6564, 0.3107], ["O", 0.6147, 0.0357, 0.8261], ["O", 0.2198, 0.3916, 0.6274], ["Ge", 0.9536, 0.0098, 0.407], ["O", 0.9601, 0.2948, 0.4735], ["O", 0.646, 0.211, 0.6875], ["Ga", 0.1898, 0.2789, 0.717], ["Ge", 0.2777, 0.7383, 0.0745], ["O", 0.6283, 0.2888, 0.0963], ["O", 0.4339, 0.2289, 0.6861], ["O", 0.4295, 0.9848, 0.6355], ["O", 0.8651, 0.302, 0.6731], ["Ge", 0.3365, 0.9709, 0.9193], ["Ga", 0.5482, 0.9421, 0.7285], ["O", 0.7192, 0.8206, 0.4061], ["O", 0.9935, 0.8832, 0.8457], ["O", 0.8766, 0.9654, 0.5163], ["O", 0.3093, 0.6002, 0.7943], ["O", 0.0398, 0.0652, 0.6851], ["Ge", 0.6942, 0.1521, 0.8169], ["O", 0.0611, 0.3479, 0.0288], ["O", 0.7866, 0.6282, 0.778], ["Ga", 0.4682, 0.2914, 0.4291], ["O", 0.4191, 0.2557, 0.1129], ["Ge", 0.5489, 0.5099, 0.8959], ["O", 0.1586, 0.4871, 0.8661], ["O", 0.0376, 0.2355, 0.2286], ["Ge", 0.7733, 0.7582, 0.2862], ["O", 0.7723, 0.2668, 0.8863], ["O", 0.8761, 0.0924, 0.3187], ["O", 0.3849, 0.1055, 0.9305], ["Ge", 0.7603, 0.8841, 0.5329], ["O", 0.6522, 0.7006, 0.2153], ["Ge", 0.9584, 0.3408, 0.1259], ["O", 0.6078, 0.8068, 0.759], ["O", 0.4091, 0.7078, 0.0124], ["Ga", 0.7853, 0.3889, 0.7864], ["O", 0.2672, 0.7985, 0.2111], ["Ge", 0.3828, 0.7963, 0.3025], ["O", 0.3041, 0.5903, 0.5453], ["O", 0.6301, 0.6217, 0.6049], ["O", 0.4188, 0.4689, 0.9595], ["O", 0.2325, 0.1505, 0.6479], ["O", 0.4709, 0.4748, 0.1978], ["O", 0.3516, 0.8138, 0.4437], ["O", 0.8239, 0.0948, 0.7703], ["O", 0.8477, 0.4346, 0.0782], ["Ga", 0.8647, 0.6036, 0.9005], ["Ga", 0.6469, 0.1221, 0.5498], ["Ge", 0.699, 0.7064, 0.7016], ["Ga", 0.5036, 0.7649, 0.8938], ["O", 0.4873, 0.8735, 0.2496], ["Ga", 0.3789, 0.1284, 0.5657], ["O", 0.9057, 0.4594, 0.8554], ["O", 0.792, 0.7848, 0.6242], ["Ge", 0.549, 0.3282, 0.6858], ["O", 0.262, 0.599, 0.1059], ["O", 0.0538, 0.2734, 0.7893], ["O", 0.5123, 0.151, 0.4884], ["Ge", 0.517, 0.3344, 0.184], ["Ga", 0.4071, 0.5585, 0.0855], ["O", 0.7971, 0.6641, 0.0253], ["O", 0.6927, 0.4764, 0.2402], ["Ge", 0.2791, 0.6659, 0.6653], ["O", 0.2856, 0.3069, 0.837], ["O", 0.282, 0.0189, 0.4948]]}, "run_times": ["r²SCAN and HSE06 on the channel's crystal in our DFT code (8 atoms): 8 s on 16 vCPUs (Intel Xeon).", "melt, quench and vibrations of the glass with PET-MAD, 6 runs (121 atoms): 2,580 to 3,208 s each on 4 vCPUs (AMD EPYC).", "r²SCAN relaxation of the glass in our DFT code, 6 runs (121 atoms): 182 to 1,149 s each on 16 vCPUs (AMD EPYC, Intel Xeon).", "levels of the glass in our DFT code, once with HSE06 and twice with dielectric-dependent PBE0, 6 runs (121 atoms): 630 to 1,525 s each on 16 vCPUs (AMD EPYC, Intel Xeon).", "melt and quench of the insulator on the channel with PET-MAD, 10 runs (290 atoms): 1,014 to 2,062 s each on 16 vCPUs (AMD EPYC, Intel Xeon).", "r²SCAN relaxation of the stack in our DFT code, 10 runs (386 atoms): 185 to 809 s each on 16 vCPUs (Intel Xeon)."]}